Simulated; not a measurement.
{"formula": "YSc4Mg5", "space_group": "P4/mmm", "property": "electric field gradients and quadrupole couplings", "method": {"name": "r²SCAN", "program": "dft", "known_error": "In our tests on 74 crystals, none a known magnet or with a U, 83 quadrupole couplings lay typically 10% from the measured ones, but small ones can be far off, and in four salts with nearly degenerate d orbitals Fe's Mössbauer splittings were mostly 1.6 to 3 times too large."}, "notes": ["The gradients are for atoms at rest. Vzz is the tensor's principal value of largest size. A coupling is the size of eQVzz/h, for the isotope's tabulated quadrupole moment Q (Stone, IAEA, INDC(NDS)-0833, 2021). A site's number counts its element's sites in the structure's order."], "caution": "Some of these results are doubtful; see the notes after them.", "values": {"sites": {"Y": {"Vzz_1e21_V_per_m2": -2.14, "asymmetry": 0.05}, "Sc1": {"Vzz_1e21_V_per_m2": -0.24, "asymmetry": 0.99, "isotope": "45Sc", "quadrupole_coupling_size_MHz": 1.27, "highest_NQR_line_MHz": 0.243}, "Sc2": {"Vzz_1e21_V_per_m2": 0.37, "asymmetry": 0.6, "Vzz_axis": "at right angles to c", "isotope": "45Sc", "quadrupole_coupling_size_MHz": 1.95, "highest_NQR_line_MHz": 0.403}, "Mg1": {"Vzz_1e21_V_per_m2": 0.02}, "Mg2": {"Vzz_1e21_V_per_m2": -0.1, "asymmetry": 0.03, "isotope": "25Mg", "quadrupole_coupling_size_MHz": 0.475, "highest_NQR_line_MHz": 0.142}, "Mg3": {"Vzz_1e21_V_per_m2": -0.06, "asymmetry": 0.05, "isotope": "25Mg", "quadrupole_coupling_size_MHz": 0.307, "highest_NQR_line_MHz": 0.092}}}, "structure": {"cell": {"a": 3.62, "c": 18.453}, "sites": [["Y", "1a", 0, 0, 0], ["Sc", "2g", 0, 0, 0.209], ["Sc", "2g", 0, 0, 0.4032], ["Mg", "1d", 0.5, 0.5, 0.5], ["Mg", "2h", 0.5, 0.5, 0.1126], ["Mg", "2h", 0.5, 0.5, 0.3057]], "relaxed_in": "r²SCAN", "starting_structure": "a calculated one from the Alexandria database"}, "ground_state": {"method": "r²SCAN", "program": "dft", "energy_above_hull_meV_per_atom": 7, "magnetic_order": "ferrimagnetic", "kind_of_order_is_decided_in_this_method": false}, "notes_on_the_results": {"notes": ["At Sc1, a coarser mesh of k-points changes the gradient by 9%.", "At Y, Mg1, Mg2 and Mg3, a coarser mesh of k-points may change the gradient by up to a quarter, or by 0.04 × 10²¹ V/m² where it is small.", "At Mg1 the asymmetry comes out as 0.84, and 25Mg's coupling and highest NQR line as 0.074 and 0.02 MHz. Only Vzz is given as a value, and it shows only that the gradient is near zero, since in a metal so small a one may be mostly the k-mesh's noise.", "The gradients are those of the magnetic state, whose order, uneven filling of the orbitals or slight distortion can give a site a gradient or an asymmetry that the structure's symmetry forbids. Where it makes a site's atoms differ, the largest is given. Vzz runs from ±0.20 to 0.24 at Sc1 and from +0.34 to +0.37 at Sc2. An NQR line leaves out the hyperfine field of that order, which would split it.", "Where the asymmetry is near 1, Vzz's sign and axis say little.", "The remaining notes are on the crystal's structure and ground state.", "The magnetic order is undecided, since the lowest states are too close to rank with confidence. DFT often gives a metal weak moments that the real one lacks, so this one's may not be real."]}, "run_times": {"this_property": ["r²SCAN single point with electric field gradients, 2 runs (20 atoms, spin-polarised): 88 s (180 k-points) and 2.3 min (420 k-points) on 16 vCPUs (AMD EPYC)."]}}